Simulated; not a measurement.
{"formula": "TiGe2", "space_group": "P6_222", "property": "pair of antisites", "of": {"defect": "Ge and Ti on each other's sites", "charge": 0}, "method": {"name": "r²SCAN supercell, relaxed in a fixed cell", "program": "dft", "known_error": "It wasn't checked against measurement; in our tests larger cells changed it by up to 0.52 eV, and may change it by more where the two atoms aren't neighbours or leave their sites."}, "notes": ["Two nearby atoms of unlike elements, from among Ge and Ti, were exchanged in a supercell of 72 atoms that repeats every 9.8 Å, and all atoms were relaxed in the fixed cell."], "caution": "The crystal's structure or ground state is in some doubt; see the notes after the results.", "values": {"energy_to_exchange_two_nearby_atoms_eV": 3.11}, "structure": {"cell": {"a": 4.918, "c": 6.782}, "sites": [["Ti", "3c", 0.5, 0, 0], ["Ge", "6i", 0.1661, 0.3322, 0]], "relaxed_in": "r²SCAN", "starting_structure": "a calculated one from the Alexandria database"}, "ground_state": {"method": "r²SCAN", "program": "dft", "energy_above_hull_meV_per_atom": 62, "magnetic_order": "none"}, "notes_on_the_results": {"notes": ["The cheapest pair is Ge–Ti (2.84 Å), whose exchange takes 3.11 eV.", "The mean distance to the atoms that were nearest to each site goes from 2.77 to 2.91 Å with Ti on Ge's site (4 Ti and 6 Ge, which end at 2.51 to 3.58 Å) and from 2.77 to 2.86 Å with Ge on Ti's site (1 Ti and 9 Ge, which end at 2.62 to 3.22 Å). Those atoms are each site's nearest before the swap, and needn't be so afterwards. The distances that shorten by 0.4 Å or more, to under 3.6 Å, are 1 Ge–Ti from 3.33 to 2.77 Å and 1 Ge–Ge from 3.35 to 2.94 Å. One Ti atom moves by 0.8 Å.", "A learned potential (PET-OMat) gave DFT its first guesses, and found no other low minimum by pushing the atoms around this pair, leaving aside any in which it goes back. Also relaxed: Ge–Ti (2.67 Å), 0.02 eV higher.", "The remaining notes are on the crystal's structure and ground state.", "Another structure of this formula, one built by analogy with a form of HfGe₂, in space group Cmcm, lies 24 meV per atom below the crystal.", "Another structure of this formula, one from the Materials Project in space group Fddd, lies 14 meV per atom below the crystal."]}, "run_times": {"this_property": ["The learned potential PET-OMat, relaxations of a supercell with an antisite pair (72 atoms, 2 defect positions): 37 s on 16 vCPUs (AMD EPYC).", "r²SCAN relaxation in a fixed cell, 3 runs (72 atoms, 18 k-points): from 56 s (5 steps) to 2.0 min (6 steps) on 16 vCPUs (AMD EPYC), summing to 4.7 min.", "r²SCAN single point, 6 runs (72 atoms): from 2.5 min (18 k-points, spin-polarised) to 7.2 min (180 k-points) on 16 vCPUs (AMD EPYC), summing to 25 min.", "r²SCAN single point, 2 runs (9 atoms): 8 s (144 k-points) and 30 s (1,440 k-points) on 4 vCPUs (AMD EPYC).", "Together these used 8.1 vCPU-hours.", "Its runs, timed or not, include those on the perfect crystal."]}}